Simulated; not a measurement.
{"formula": "Cs2Sn2Se3", "space_group": "P-1", "property": "orbital make-up of the electronic states", "method": {"name": "r²SCAN+rVV10, with Löwdin's projections of the states", "program": "our DFT code", "known_error": "In our tests on 61 crystals, our DFT code and VASP agreed within 0.05 eV on a centre and 1 point on a share nine times in ten, but another choice of orbitals often changes a share by 10 to 60% of itself, and typically moves a centre by 0.1 eV, or by 0.3 for an early metal's d and 0.7 for a metal's p."}, "notes": ["Our DFT code projects the states on free atoms' orbitals, made orthogonal by Löwdin's method, and our own script averages over energy, so counts and shares are approximate.", "A shell's centre is the mean energy of the middle 80% of its filled states, over all its element's atoms, and its marks are the means around their 10% and 90% points. Its count includes its share of the bonds, so a formally empty shell has one too.", "Energies are from the valence-band top, and states are counted down to −17 eV. A shell may have gaps between its marks, so its centre is a mean and needn't be a level. Weight in a distant band can pull a mark far out, and the centre too.", "The shares of the highest filled and the lowest empty state are means over any states that are degenerate with them. Those within 0.3 eV can differ, since a flatter band nearby can outweigh that state.", "The rest of the states lies in shells that aren't named, such as most elements' outer s, or in no orbital, as between the atoms. Most metals' empty p shells aren't projected on, so their neighbours' counts and shares take in part of that weight.", "The empty d shell of Cs isn't projected on, so the other atoms' shares take in part of that weight.", "These states are calculated without spin–orbit coupling, which would split Cs 5p, Se 4p and Sn 5p.", "The remaining notes are on the crystal's structure and ground state.", "The gap in r²SCAN+rVV10 is typically 20 to 30% too narrow, by our tests."], "values": {"filled_shells": {"Cs 5p": {"electrons_per_atom": 6.0, "centre_eV": -8.72, "lower_mark_eV": -9.0, "upper_mark_eV": -8.5}, "Sn 5s": {"electrons_per_atom": 1.7, "centre_eV": -5.84, "lower_mark_eV": -9.8, "upper_mark_eV": -1.0}, "Sn 5p": {"electrons_per_atom": 2.0, "centre_eV": null, "lower_mark_eV": null, "upper_mark_eV": -0.7}, "Se 4p": {"electrons_per_atom": 4.8, "centre_eV": -1.93, "lower_mark_eV": -4.9, "upper_mark_eV": -0.7}}, "shares_within_0.3_eV_of_the_valence_band_top_percent": {"Se 4p": 59, "Sn 5p": 22, "Sn 5s": 15, "the rest": 4}, "shares_within_0.3_eV_of_the_conduction_band_bottom_percent": {"Sn 5p": 64, "Se 4p": 9, "Sn 5s": 4, "the rest": 23}, "shares_of_the_highest_filled_state_percent": {"Se 4p": 60, "Sn 5p": 18, "Sn 5s": 18, "the rest": 4}, "shares_of_the_lowest_empty_state_percent": {"Sn 5p": 47, "Se 4p": 18, "Sn 5s": 10, "the rest": 25}}, "structure": {"cell": {"a": 6.116, "b": 6.819, "c": 7.186, "alpha": 111.18, "beta": 106.83, "gamma": 87.38}, "sites": [["Cs", "2i", 0.4468, 0.7058, 0.792], ["Sn", "2i", 0.1155, 0.817, 0.2845], ["Se", "1a", 0, 0, 0], ["Se", "2i", 0.2892, 0.1598, 0.6257]], "relaxed_in": "r²SCAN+rVV10", "starting_structure": "a calculated one from the Alexandria database"}, "ground_state": {"method": "r²SCAN+rVV10", "program": "our DFT code", "energy_above_hull_meV_per_atom": 66, "magnetic_order": "none"}, "notes_on_the_results": {"notes": ["Part of Sn 5p lies far down, among the s bands, which pull its lower mark down to −11.4 eV, and can pull its centre too, which comes out at −3.24 eV, so neither is given as a value.", "The highest energy at which Cs 5p holds most of the states is −8.39 eV, and the next band begins 0.90 eV above that."]}, "run_times": {"this_property": ["Our DFT code, r²SCAN+rVV10 single point with density of states (7 atoms, 80 k-points, 810-point k-mesh for the density of states): 52 s on 16 vCPUs (Intel Xeon)."]}}